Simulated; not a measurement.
{"film": "amorphous In–Ga–Zn oxide (In:Ga:Zn = 1:3:2)", "defect": "an oxygen vacancy", "method": "Plane-wave PAW DFT in VASP 6.6.1, with the potentials In_d, Ga_d_GW, Zn, O and H, at 450 eV, in a periodic amorphous cell of about 72 metal atoms, made self-consistent at the one k-point (¼, ¼, ¼). Each run begins with a rough one in PBEsol, which in a charged cell gives a BRMIX warning, as it starts from neutral atoms. Every run is a single point at a structure that r²SCAN relaxed in our DFT code, in a cell that a learned potential had quenched. A defect's structure is a minimum from a search about one site. It needn't be the lowest there, nor its charge the stable one. The cell has one defect for about 100 O, and a uniform background cancels any charge. Its O are matched to the perfect film's by the least movement, which also names any vacant site, and a distance from the defect is from the nearest of that site and its H. The O K edge is the absorption of X-rays by one O's 1s electron, in the dipole approximation, as the mean of three polarisations. The cell is made self-consistent, without spin, with a whole 1s electron or half of one taken from that O and from the cell, in the meta-GGA r²SCAN or LAK. With that density held, the empty levels are found at four special k-points. A line's energy is its level, plus the cost in total energy of the whole hole in the same functional, plus one constant for each method, which puts crystalline ZnO's highest peak at 537.6 eV, the median of seven published spectra, which span 1.1 eV. Lines are Gaussians, 1 eV wide at half height, and there are no vibrations or excitations of a second electron. Everything is for 528 to 548 eV. The edge is where the cross-section first reaches 0.25 Mb, the mean energy is weighted by it, and a peak is a maximum that stands out by 3% of the highest. An initial-state shift is the depth of r²SCAN's 1s level with no hole, less the mean in the perfect cell. For that, the levels of the half of the atoms that lie furthest from the defect are aligned with the perfect cell's. The O is the hydroxyl's, or at a vacancy the one within 4 Å whose level the vacancy changes most, up or down. It's compared with the O at the same site of the perfect film. A film's spectrum would be the mean over all its O. The initial-state shifts aren't corrected for the charged defect's periodic images or background. In, Ga and Zn count as bonded to O within 2.65, 2.35 and 2.5 Å, and to H within 2.45, 2.2 and 2.25, and H to O within 1.3.", "film's_making": "The film is modelled by 8 cubic, periodic and stoichiometric cells of 168 atoms, with no surface and no hydrogen of their own. A learned potential cooled each from a melt, at 10 K/ps from 1,900 to 700 K, at no pressure. r²SCAN relaxed the cells to zero pressure, though a cube keeps a shear stress of about 1 GPa, and aged them: it put a vacancy (neutral, and +2) or a proton at each O, or a hydride beside each metal atom, relaxed, undid that and relaxed again, and kept any form that was over 0.04 eV lower with no O–O or metal–metal bond. A wider search can still find lower ones. A sputtered or ALD film isn't made so, and its structure may differ.", "known_errors": "At three sites in r²SCAN with a whole hole, a 3×3×3 mesh in place of the four k-points changed the cross-section by 1% on average, and moved the edge and peaks by at most 0.1 eV, though a faint peak can come or go. No larger cell was tried, and no second code has repeated a spectrum.", "lab_check": "Six measured peaks of crystalline β-Ga₂O₃, In₂O₃ and Mg(OH)₂ were compared with our nearest ones. On the scale that we had fixed beforehand, from the highest peaks of ZnO and MgO, r²SCAN's with a whole hole were 1.0 eV off on average, or 30% of the peaks' spacing, which misses our bar of 15%. That matched different peaks of MgO, so after seeing the spectra we set the scale here on ZnO alone. On it the miss is 0.5 eV (15%) with a whole hole in either functional, which is no fresh test. Half a hole does as well on the oxides, but gives no separate first peak in the hydroxide. The heights weren't checked, and we found no measured spectrum of a film like these or of a defect.", "series": "O K edges: oxygen vacancies in amorphous In–Ga–Zn oxide (In:Ga:Zn = 1:3:2)", "cell": {"name": "cell 7, site 104", "atoms_with_no_defect": "In12 Ga36 Zn24 O96", "side_Å": 12.93, "film's_density_g/cm³": 5.48}, "charge": "+2", "metals_about_the_vacant_site_in_the_perfect_film": "Ga2", "atoms_within_4_Å_of_the_defect_or_described_below,_by_their_numbers_in_this_cell,_xyz_in_Å": "the vacant site: 0.00 0.00 0.00; O 114: 1.35 -0.74 -0.09; Ga 16: -0.27 -1.17 -1.01; O 136: -1.60 -1.54 0.13; O 80: -0.68 -0.16 -2.53; O 124: -2.09 1.32 0.89; Ga 13: 1.71 -1.36 1.65; Zn 54: -1.19 2.53 -0.31; Ga 33: 2.89 -0.31 -1.09; O 161: 0.31 -2.36 2.21; O 128: 1.72 0.07 2.88; O 105: 0.22 2.85 -1.78; O 104: 0.01 -2.65 -2.10; In 1: -1.77 -2.01 2.29; Ga 45: -1.92 1.29 2.73; O 148: 1.77 2.83 1.36; Ga 47: 1.40 1.91 2.96; O 132: 2.82 1.06 -2.30; In 6: -1.06 1.79 -3.22; O 86: -2.50 2.41 -1.84", "about_this_form": ["The film doesn't go back once this defect is undone, so its changes include a lasting rearrangement."], "O": "atom 124", "is": "the most changed O within 4 Å", "neighbours_(and_how_many_O_each_metal_has)": "Ga at 1.85 Å (4 O), Zn at 1.93 Å (4 O), In at 2.12 Å (4 O)", "from_the_defect_Å": 2.63, "in_the_perfect_film": "Ga at 1.81 Å (4 O), Zn at 1.95 Å (4 O), In at 2.11 Å (5 O)", "moved_from_there_Å": 0.23, "initial-state_shift_in_r²SCAN_eV": 0.18, "of_which_the_change_from_the_perfect_film_eV": 0.51, "absorption_in_the_perfect_film": {"cross-section_in_Mb_at_every_0.5_eV_from_528_eV": {"r²SCAN, whole hole": "0.00 0.00 0.00 0.00 0.00 0.01 0.03 0.10 0.27 0.60 0.94 1.11 1.02 0.79 0.63 0.60 0.63 0.68 0.68 0.66 0.66 0.67 0.64 0.60 0.58 0.53 0.51 0.57 0.63 0.58 0.48 0.38 0.33 0.35 0.37 0.34 0.33 0.31 0.30 0.31 0.34", "r²SCAN, half a hole": "0.00 0.00 0.00 0.00 0.00 0.02 0.06 0.14 0.26 0.46 0.75 1.03 1.10 0.94 0.79 0.72 0.71 0.73 0.77 0.79 0.82 0.82 0.78 0.74 0.68 0.62 0.65 0.73 0.74 0.72 0.62 0.50 0.47 0.46 0.43 0.39 0.37 0.35 0.34 0.37 0.40", "LAK, whole hole": "0.00 0.00 0.00 0.00 0.00 0.01 0.04 0.13 0.32 0.66 0.98 1.08 0.94 0.73 0.60 0.59 0.64 0.68 0.66 0.62 0.63 0.64 0.61 0.57 0.55 0.52 0.51 0.57 0.61 0.54 0.44 0.36 0.33 0.36 0.36 0.34 0.32 0.31 0.29 0.30 0.34"}, "peaks_in_eV_(and_Mb)": {"r²SCAN, whole hole": "533.5 (1.11), 536.8 (0.68), 542.0 (0.63), 544.8 (0.37)", "r²SCAN, half a hole": "533.8 (1.11), 538.3 (0.82), 541.8 (0.74)", "LAK, whole hole": "533.4 (1.08), 536.5 (0.68), 541.9 (0.62)"}, "edge_eV": {"r²SCAN, whole hole": 531.95, "r²SCAN, half a hole": 531.98, "LAK, whole hole": 531.86}, "mean_energy_eV": {"r²SCAN, whole hole": 538.57, "r²SCAN, half a hole": 538.89, "LAK, whole hole": 538.51}}, "absorption_with_the_defect": {"cross-section_in_Mb_at_every_0.5_eV_from_528_eV": {"r²SCAN, whole hole": "0.00 0.00 0.00 0.00 0.00 0.01 0.04 0.13 0.31 0.61 0.92 1.05 1.01 0.88 0.79 0.73 0.75 0.78 0.74 0.67 0.64 0.62 0.56 0.53 0.52 0.44 0.38 0.41 0.46 0.46 0.42 0.39 0.35 0.34 0.36 0.37 0.36 0.35 0.36 0.37 0.36", "r²SCAN, half a hole": "0.00 0.00 0.00 0.00 0.00 0.02 0.06 0.17 0.31 0.51 0.75 0.96 1.03 0.98 0.91 0.87 0.86 0.91 0.89 0.85 0.83 0.77 0.76 0.76 0.66 0.55 0.51 0.52 0.54 0.53 0.50 0.46 0.43 0.43 0.44 0.42 0.40 0.41 0.42 0.40 0.41", "LAK, whole hole": "0.00 0.00 0.00 0.00 0.00 0.01 0.04 0.15 0.38 0.74 0.99 1.01 0.93 0.83 0.74 0.69 0.73 0.75 0.68 0.62 0.60 0.59 0.54 0.52 0.51 0.44 0.39 0.41 0.46 0.44 0.40 0.37 0.35 0.34 0.35 0.37 0.35 0.33 0.34 0.35 0.35"}, "peaks_in_eV_(and_Mb)": {"r²SCAN, whole hole": "533.6 (1.05), 536.5 (0.78), 542.2 (0.47)", "r²SCAN, half a hole": "534.0 (1.03), 536.6 (0.91), 542.0 (0.54)", "LAK, whole hole": "533.3 (1.02), 536.4 (0.76), 542.1 (0.46)"}, "edge_eV": {"r²SCAN, whole hole": 531.86, "r²SCAN, half a hole": 531.81, "LAK, whole hole": 531.77}, "mean_energy_eV": {"r²SCAN, whole hole": 538.44, "r²SCAN, half a hole": 538.69, "LAK, whole hole": 538.35}}, "change_from_the_perfect_film_eV": {"edge": {"r²SCAN, whole hole": -0.09, "r²SCAN, half a hole": -0.16, "LAK, whole hole": -0.1}, "mean energy": {"r²SCAN, whole hole": -0.13, "r²SCAN, half a hole": -0.2, "LAK, whole hole": -0.16}}, "run_times": ["r²SCAN ground state, with core levels and field gradients, in VASP, 2 runs (167 to 168 atoms): 775 to 778 s each on 16 vCPUs (AMD EPYC, Intel Xeon).", "r²SCAN single point with a core hole, and its absorption at that density, in VASP, 2 runs (167 to 168 atoms): 2,432 to 3,936 s each on 16 vCPUs (AMD EPYC).", "r²SCAN single point with half a core hole, and its absorption at that density, in VASP, 2 runs (167 to 168 atoms): 2,071 to 2,316 s each on 16 vCPUs (AMD EPYC, Intel Xeon).", "LAK single point with a core hole, and its absorption at that density, in VASP, 2 runs (167 to 168 atoms): 2,860 to 3,306 s each on 16 vCPUs (AMD EPYC).", "LAK ground state, with core levels and field gradients, in VASP, 2 runs (167 to 168 atoms): 734 to 1,024 s each on 16 vCPUs (AMD EPYC, Intel Xeon)."]}